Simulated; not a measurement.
{"formula": "Nb4AlC3", "space_group": "P6_3/mmc", "property": "relaxed structure and ground state", "method": {"name": "B3LYP", "program": "dft", "in_general": "The crystal is relaxed with density functional theory in a plane-wave PAW code, using B3LYP, a hybrid functional that was fitted to molecules, with a fifth of exact exchange, with spin. DFT starts from a learned potential's guess (PET-MAD or PET-OMat) where that lies near the starting structure, and from the starting structure too where the guess goes far. A few collinear magnetic orders are tried wherever a moment survives, and the relaxation keeps the starting symmetry unless such an order lowers it. All this is at 0 K, for perfectly ordered crystals, without zero-point energy, spin–orbit coupling, a Hubbard U or long-range dispersion forces. Here r²SCAN relaxes each crystal first and searches its magnetic orders. B3LYP then relaxes it again on a coarser k-mesh, and its energy is corrected to the usual mesh by the change that r²SCAN shows between the two. In HSE06, where we tested it, that leaves an error of about 2 meV per atom in an insulator, and up to 20 in a metal. Where both functionals give a crystal no moments and a gap of over 0.15 eV, and r²SCAN shows that the coarser mesh displaces its structure, that is corrected in the same way."}, "notes": ["B3LYP began from r²SCAN's result, and ran on a coarser k-mesh. Its energy is corrected to the usual mesh by the change that r²SCAN shows between the two, which in a metal leaves it uncertain by 5 to 20 meV per atom."], "values": {"volume_Å3_per_atom": 13.15, "density_g_per_cm3": 6.86, "formation_energy_eV_per_atom": -0.637, "band_gap_eV": 0.0, "magnetic_order": "none"}, "structure": {"cell": {"a": 3.164, "c": 24.273}, "sites": [["Nb", "4e", 0, 0, 0.1571], ["Nb", "4f", "1/3", "2/3", 0.0555], ["Al", "2c", "1/3", "2/3", 0.25], ["C", "2a", 0, 0, 0], ["C", "4f", "1/3", "2/3", 0.6085]], "relaxed_in": "B3LYP", "starting_structure": "a calculated one from the Materials Project", "before_relaxation": {"space_group": "P6_3/mmc", "cell": {"a": 3.16, "c": 24.365}, "sites": [["Nb", "4e", 0, 0, 0.1572], ["Nb", "4f", "1/3", "2/3", 0.0552], ["Al", "2c", "1/3", "2/3", 0.25], ["C", "2a", 0, 0, 0], ["C", "4f", "1/3", "2/3", 0.6087]]}}, "notes_on_the_results": {"notes": ["Relaxed Nb₄AlC₃: space group P6_3/mmc, 16 atoms in the primitive cell, 13.15 Å³ per atom, 6.86 g/cm³", "Neighbours: Nb1 has 3 C at 2.17 Å, 3 Al at 2.90 Å and 9 Nb (3 at 3.07 and 6 at 3.16 Å). Nb2 has 6 C (3 at 2.23 and 3 at 2.27 Å) and 12 Nb (3 at 3.07, 6 at 3.16 and 3 at 3.25 Å) [NbC₆ octahedron]. Al has 6 Nb at 2.90 Å and 6 Al at 3.16 Å [anticuboctahedron]. C1 has 6 Nb at 2.27 Å. C2 has 6 Nb (3 at 2.17 and 3 at 2.23 Å).", "Formation energy: −0.637 eV per atom, from bcc Nb (space group Im-3m), fcc Al (space group Fm-3m) and graphite (space group P6_3/mmc).", "Magnetism: no moments. No lower state with moments came from a search in r²SCAN, or from a start with high spins in B3LYP.", "r²SCAN had relaxed the crystal to 12.97 Å³ per atom.", "Band gap (B3LYP): none, so it is a metal."]}, "run_times": {"this_calculation": ["r²SCAN single point, 7 runs (16 atoms): from 5 s (64 k-points) to 22 s (512 k-points) on 4 vCPUs, summing to 84 s.", "r²SCAN relaxation (16 atoms, 288 k-points, 5 steps): 24 s on 4 vCPUs (Intel Xeon 6975P-C).", "B3LYP single point, 3 runs (16 atoms, 64 k-points): from 32 s to 61 s (spin-polarised) on 16 vCPUs (AMD EPYC), summing to 2.5 min.", "B3LYP relaxation (16 atoms, 64 k-points, 6 steps): 4.4 min on 16 vCPUs (AMD EPYC).", "Together these used 2.0 vCPU-hours."]}}